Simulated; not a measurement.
{"formula": "NiCoMnS3", "space_group": "P2_1/m", "property": "plasma frequency and Fermi velocity", "method": {"name": "r²SCAN+rVV10", "program": "The DFT code and BoltzTraP2 26.3.1", "known_error": "In our tests on 28 metals, its plasma frequencies missed the measured ones by 13% in the median and were mostly too high, most of all in the magnets Fe and FeSn, at 1.7 and 2.6 times the measured."}, "notes": ["BoltzTraP2 interpolated the bands from 378 irreducible k-points. The sums over the Fermi surface are at 300 K, without spin–orbit coupling. The plasma frequency is Drude's, unscreened. All electrons are taken to have one mean free path λ, which isn't calculated. Correlations that make electrons heavier are left out.", "These are the figures of the magnetic order that is given, and can change much with that order.", "The remaining notes are on the crystal's structure and ground state.", "Without a U, r²SCAN+rVV10 can turn an insulating sulfide or selenide with moments into a metal, as r²SCAN did GaV₄S₈ in our tests, though most such metals had no gap in HSE06 either.", "r²SCAN+rVV10 can give a metal moments that are too large, or that the real one lacks, and can choose the wrong order."], "caution": "The crystal's structure or ground state is in some doubt; see the notes after the results.", "values": {"plasma_frequency_eV": 1.56, "rms_fermi_velocity_1e5_m_per_s": 2.43, "resistivity_times_mean_free_path_1e-16_ohm_m2": 51.9, "lowest_plasma_frequency_eV": 0.27, "highest_plasma_frequency_eV": 1.99, "resistivity_times_mean_free_path_along_best_axis_1e-16_ohm_m2": 32.4, "resistivity_times_mean_free_path_along_worst_axis_1e-16_ohm_m2": null}, "structure": {"cell": {"a": 6.453, "b": 3.438, "c": 9.217, "beta": 99.8}, "sites": [["Ni", "2e", 0.0621, 0.25, 0.4173], ["Co", "2e", 0.6032, 0.25, 0.0832], ["Mn", "2e", 0.2349, 0.25, 0.7005], ["S", "2e", 0.5688, 0.25, 0.8382], ["S", "2e", 0.7314, 0.25, 0.4943], ["S", "2e", 0.937, 0.25, 0.1778]], "relaxed_in": "r²SCAN+rVV10", "starting_structure": "a calculated one from the Open Quantum Materials Database"}, "ground_state": {"method": "r²SCAN+rVV10", "program": "dft", "energy_above_hull_meV_per_atom": 172, "magnetic_order": "antiferromagnetic", "kind_of_order_is_decided_in_this_method": false}, "notes_on_the_results": {"notes": ["The plasma frequency is 1.99 eV along b, 1.81 along [101] and 0.27 at 20° from [10−1], with a root mean square of 1.56. On their own k-mesh, these sums have 0.27 states per eV and atom at the Fermi level.", "The resistivity times λ is 32.4 × 10⁻¹⁶ Ω m² along b, 38.2 along [101] and 1300 at 20° from [10−1], with a harmonic mean of 51.9. A product of over 999 isn't given as a value, since it is only rough, and the k-mesh's noise can make it far too low.", "The remaining notes are on the crystal's structure and ground state.", "The magnetic order is undecided, since the lowest states are too close to rank with confidence."]}, "run_times": {"this_property": ["r²SCAN+rVV10 single point with band energies, 6 runs (24 atoms, 216 k-points, spin-polarised): from 55 s (bands at 59 k-points) to 3.0 min (bands at 320 k-points) on 16 vCPUs (AMD EPYC), summing to 11 min.", "BoltzTraP2, band interpolation and Boltzmann transport, 3 runs (24 atoms, 22 bands): from 3 s (147 irreducible k-points) to 4 s (378 irreducible k-points) on 4 vCPUs (AMD EPYC), summing to 11 s.", "Together these used 3.1 vCPU-hours."]}}